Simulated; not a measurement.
{"formula": "Al8SbAs7", "space_group": "F-43m", "property": "a dopant's or impurity's charge states, levels and formation energy", "of": {"defect": "Ni on Al's site", "site": ["Al", "16e", 0.13, 0.13, 0.13]}, "series": ["Guests on Al's site in Al8SbAs7 (F-43m)", "Ni on Al's site in different crystals"], "results": {"r²SCAN": {"method": {"name": "r²SCAN supercell at one k-point, searched from several starting structures in PBEsol, corrected for its size, and set against HSE06's band edges, with the energies of the states that are stable or nearly so from a larger supercell of 128 atoms at four k-points", "program": "VASP 6.6.1 for the supercells and the alignment of the band edges, and our DFT code for the host's permittivities, gap in HSE06 and competing phases, with our own scripts for the search, the relaxations and the size correction", "known_error": "As it's run here, against 45 measured levels of 3d metals on a site (19 in Si or Ge), this method was 0.21 eV off on average, or 17% of the gap (101% at worst), and mostly too high, where guessing mid-gap is 24% off. Any that it didn't find in the gap (8) count as at its edge. That missed our pass mark, since it often mistook the change from one guest to another. As it's run here, 30 levels of 3d metals were 0.19 eV from measured ones on average, or 22% of their mean depth, and mostly too high. Any that it didn't find in the gap (1) count as at its edge. The tests of the method as it's run here weren't blind: the calculation, and our rules for which values count, were refined after results on those cases had been seen, though nothing was fitted to them. With earlier builds and no larger supercell, a blind test passed our mark on 28 levels of Ti to Cu, nearly all in tetrahedral semiconductors, whose depths were 0.18 eV from measured ones on average (21% of the mean depth), though both in gaps of over 3.5 eV were 0.8 eV too high. Formation energies were checked only for 8 interstitial 3d metals in Si, and were 0.43 eV (16%) from measured ones on average, and mostly too low.", "formation_energies": "They are VASP's, all raised by 0.01 eV, which is our DFT code's difference from it on single points at a charge of −1, each with its own elements. That is because VASP's PAW files here are lighter."}, "values": {"host_band_gap_in_HSE06_eV": 1.65, "stable_charges": [1, 0, -1], "transition_levels": [{"charges": "+1/0", "above_valence_band_eV": 0.14, "below_conduction_band_eV": 1.52}, {"charges": "0/-1", "above_valence_band_eV": 0.76, "below_conduction_band_eV": 0.9}], "formation_energy_with_fermi_level_at_valence_band_top_eV": {"+2": 2.47, "+1": 2.2, "0": 2.33, "-1": 3.09, "-2": 4.91}, "formation_energy_with_fermi_level_in_mid_gap_eV": 2.26, "growth_for_these_energies": {"favours_the_defect": "most", "chemical_potentials_from_elements_at_0_K_eV": {"Ni": -0.8, "Al": -0.54}, "in_equilibrium_with": ["the phases into which the crystal would decompose, in its place", "elemental Sb", "solid AlSb from the Materials Project", "solid NiAl from the Materials Project"]}, "unpaired_electrons": {"+1": null, "0": null, "-1": 2}, "capture_of_a_carrier": {"check_of_the_relaxation_energy": {"method": "r²SCAN in VASP, on its own structures, corrected for each cell's size", "in_the_first_supercell_at_one_k_point_eV": 0.15, "in_128_atoms_with_four_k_points_eV": 0.16}, "charge_before": 0, "captures": "electron", "zero_phonon_line_eV": 0.9, "relaxation_energy_eV": 0.15, "mean_phonon_energy_meV": 36, "huang_rhys_factor": 4.1, "classical_barrier_to_nonradiative_capture_eV": 0.97, "emission_peak_if_radiative_eV": 0.75, "emission_width_at_300_K_eV": 0.22}}, "bader_charges": {"method": "Bader's partition of r²SCAN's density in our DFT code, on VASP's structures and spins, in units of e. They are usually much smaller than formal charges.", "by_the_cell's_charge": {"+1": {"guest": 0.13, "atom_that_it_replaces": 2.07, "nearest_neighbours": [{"element": "Sb", "count": 1, "mean_charge": -1.12, "in_the_perfect_crystal": -1.97}, {"element": "As", "count": 3, "mean_charge": -1.58, "in_the_perfect_crystal": -2.09}]}, "0": {"guest": 0.22, "atom_that_it_replaces": 2.07, "nearest_neighbours": [{"element": "Sb", "count": 1, "mean_charge": -1.25, "in_the_perfect_crystal": -1.97}, {"element": "As", "count": 3, "mean_charge": -1.71, "in_the_perfect_crystal": -2.09}]}, "−1": {"guest": 0.3, "atom_that_it_replaces": 2.07, "nearest_neighbours": [{"element": "Sb", "count": 1, "mean_charge": -1.56, "in_the_perfect_crystal": -1.97}, {"element": "As", "count": 3, "mean_charge": -1.8, "in_the_perfect_crystal": -2.09}]}}}, "second_code": {"method": "Our DFT code repeated the stable states in r²SCAN as single points on VASP's structures and spins, with its own PAW files and its own energies of the elements. It then searched each for a lower electronic state, with the spin free and the atoms held. The structures, the band edges, any change in a larger supercell and any hydrogen-like estimate are taken from the first calculation, so those aren't checked.", "levels_above_valence_band": {"(+1/0)": {"VASP_eV": 0.14, "dft_eV": 0.11, "difference_as_percent_of_the_gap": -1.3}, "(0/−1)": {"VASP_eV": 0.76, "dft_eV": 0.73, "difference_as_percent_of_the_gap": -1.5}}, "formation_energy_from_the_elements_in_mid_gap": {"VASP_eV": 1.99, "dft_eV": 2.0, "difference_as_percent": 0.3}, "search_by_charge": {"+1": "It found no state more than 0.05 eV lower.", "0": "It found no state more than 0.05 eV lower.", "−1": "It found no state more than 0.05 eV lower."}}, "g0w0": {"method": "Our DFT code ran G₀W₀ from r²SCAN, without spin–orbit coupling, on the host's own cell, with a k-mesh of 2×2×2, and on the defect's closed shells, with the supercell's 64 sites and one k-point. A closed shell's quasiparticle gives the level with the atoms held, and our own code corrects that for the cell's size, taking its charge as a point. VASP's energy of the relaxation that follows is added where an electron leaves, and subtracted where one arrives. A level that takes several electrons at once is the mean of its steps. These levels weren't converged in the cell's size or checked against measurements, and a d or f level can depend strongly on the functional from which G₀W₀ starts.", "host's_gap_eV": 1.96, "levels": {"(+1/0)": {"r²SCAN's_level_as_percent_of_HSE06's_gap": 8, "G₀W₀'s_level_above_its_valence_band_eV": 0.34, "as_percent_of_its_gap": 18, "steps": [{"from_charge": 1, "to_charge": 0, "G₀W₀'s_level_with_the_atoms_held_eV": 0.62, "r²SCAN's_relaxation_energy_eV": 0.11, "change_in_a_larger_supercell_eV": -0.17}]}}}}, "HSE06": {"method": {"name": "HSE06 supercell at one k-point, with the atoms relaxed from where r²SCAN left them after a search in PBEsol, and corrected for its size, with r²SCAN's changes of energy in a larger supercell of 128 atoms at four k-points", "program": "Our DFT code, after the semilocal runs in VASP 6.6.1, with our own scripts for the search, the relaxations and the size correction", "known_error": "As it's run here, against 45 measured levels of 3d metals on a site (19 in Si or Ge), this method was 0.18 eV off on average, or 16% of the gap (101% at worst), where guessing mid-gap is 24% off. Any that it didn't find in the gap (7) count as at its edge. That missed our pass mark, since it often mistook the change from one guest to another. As it's run here, 30 levels of 3d metals were 0.18 eV from measured ones on average, or 21% of their mean depth. Any that it didn't find in the gap (5) count as at its edge. The tests of the method as it's run here weren't blind: the calculation, and our rules for which values count, were refined after results on those cases had been seen, though nothing was fitted to them."}, "values": {"host_band_gap_eV": 1.66, "stable_charges": [0, -1], "transition_levels": [{"charges": "0/-1", "above_valence_band_eV": 0.49, "below_conduction_band_eV": 1.17}], "capture_of_a_carrier": {"check_of_the_relaxation_energy": {"method": "r²SCAN in VASP, on its own structures, corrected for each cell's size", "in_the_first_supercell_at_one_k_point_eV": 0.15, "in_128_atoms_with_four_k_points_eV": 0.16}, "charge_before": 0, "captures": "electron", "zero_phonon_line_eV": 1.17, "relaxation_energy_eV": 0.15, "mean_phonon_energy_meV": 35, "huang_rhys_factor": 4.2, "classical_barrier_to_nonradiative_capture_eV": 1.77, "emission_peak_if_radiative_eV": 1.03, "emission_width_at_300_K_eV": 0.22}}}, "DD-RSH-CAM": {"method": {"name": "DD-RSH-CAM supercell at one k-point, with the atoms relaxed from where r²SCAN left them after a search in PBEsol, and also from where the other hybrid did, and corrected for its size, with r²SCAN's changes of energy in a larger supercell of 128 atoms at four k-points", "program": "Our DFT code, after the semilocal runs in VASP 6.6.1, with our own scripts for the search, the relaxations and the size correction", "known_error": "As it's run here, against 42 measured levels of 3d metals on a site (19 in Si or Ge), this method was 0.23 eV off on average, or 19% of the gap (89% at worst), where guessing mid-gap is 24% off. Any that it didn't find in the gap (7) count as at its edge. That missed our pass mark, since it often mistook the change from one guest to another. It gave no value for 3 more. As it's run here, 27 levels of 3d metals were 0.44 eV from measured ones on average, or 51% of their mean depth. We count that as a miss. Any that it didn't find in the gap (7) count as at its edge. It gave no value for 3 more, which may be the harder ones. The tests of the method as it's run here weren't blind: the calculation, and our rules for which values count, were refined after results on those cases had been seen, though nothing was fitted to them."}, "values": {"host_band_gap_eV": 1.78, "stable_charges": [0, -1], "transition_levels": [{"charges": "0/-1", "above_valence_band_eV": 0.47, "below_conduction_band_eV": 1.32, "doubt": "One of its states may have a widely spread carrier, so it is less sure"}]}}}, "formation_energy_from_the_elements_in_mid_gap": {"about": "The guest comes from its element at 0 K, and any atom that it replaces returns to its own, so no compound limits their chemical potentials. The Fermi level is in the middle of HSE06's gap, and each method has its own lowest charge there. The elements have r²SCAN's structures and magnetic orders in each method, but for weak moments and moves worth under 0.05 eV, and any change that r²SCAN found in a larger supercell is added in each. Unless it's noted otherwise, the r²SCAN and rev-vdW-DF2 values are VASP's, shifted by our DFT code's difference from it on single points in r²SCAN. The HSE06 value comes from the same code and supercells as its levels, with no dispersion forces. The rev-vdW-DF2 value comes from single points in VASP on r²SCAN's structures and spins, at each charge within 0.5 eV of the lowest in r²SCAN. HSE06's and rev-vdW-DF2's formation energies haven't been checked against measurements. The charge in mid-gap is −1 in r²SCAN, −1 in HSE06, 0 in rev-vdW-DF2. HSE06's value rests on elemental Ni, and a hybrid is poorly suited to a magnetic metal.", "r²SCAN": {"program": "VASP, shifted towards our DFT code", "charge": -1, "energy_eV": 2.0}, "HSE06": {"program": "our DFT code", "charge": -1, "energy_eV": 1.5, "by_charge_with_fermi_level_at_valence_band_top_eV": {"0": 1.85, "−1": 2.34}}, "rev-vdW-DF2": {"program": "VASP, shifted towards our DFT code", "charge": 0, "energy_eV": 1.87}, "agreement": {"on_the_sign": "they agree", "spread_eV": 0.5, "spread_as_percent_of_the_mean_size": 28}}, "explaining_quantities": {"about": "These are for the first supercell, and the charges that came out stable, except those whose energy is only an estimate. Each functional relaxes from the last one's structure, and stops once it's predicted to gain under 8 meV more (16 in r²SCAN, after its first step), so distances may be a few hundredths of an Å off its own minimum, or still the last one's. One k-point can split bonds that should be equal, by as much as 6% for a soft centre in a narrow gap, and so a splitting of that size doesn't show a real distortion. A guest's move off its site may be false too. Orbitals are Kohn–Sham ones at the supercell's one k-point, which misses the band edges, and count from that functional's own valence-band top with no correction for the cell's charge, so they aren't transition levels. The nearest atoms needn't all be bonded.", "host_band_edges_on_r²SCAN's_structure_with_the_mean_potentials_aligned": {"r²SCAN": {"valence_band_top_eV": 0.0, "conduction_band_bottom_eV": 1.37}, "HSE06": {"valence_band_top_eV": -0.25, "conduction_band_bottom_eV": 1.4}}, "host_static_permittivity_in_r²SCAN_principal_values": [10.5, 10.5, 10.5], "r²SCAN": {"moments_and_shares": "within VASP's atomic spheres", "nearest_atoms_of_the_replaced_atom_Å": {"As": [2.46, 2.46, 2.46], "Sb": [2.59]}, "by_charge": {"+1": {"is_settled": false, "nearest_atoms_Å": {"As": [2.31, 2.32, 2.33], "Sb": [2.47]}, "guest_off_its_site_Å": 0.18, "largest_move_of_a_host_atom_Å": 0.29, "the_cell's_moment_μB": 0, "highest_filled_orbital": {"eV": -0.1, "percent_on_the_guest": 46}, "lowest_empty_orbital": {"eV": 0.34, "percent_on_the_guest": 42}}, "0": {"is_settled": false, "nearest_atoms_Å": {"As": [2.34, 2.34, 2.34], "Sb": [2.5]}, "guest_off_its_site_Å": 0.17, "largest_move_of_a_host_atom_Å": 0.24, "the_cell's_moment_μB": 1, "moment_on_the_guest_μB": 0.76, "highest_filled_orbital": {"eV": 0.11, "percent_on_the_guest": 20}, "lowest_empty_orbital": {"eV": 0.56, "percent_on_the_guest": 32}}, "-1": {"nearest_atoms_Å": {"As": [2.36, 2.36, 2.36], "Sb": [2.53]}, "guest_off_its_site_Å": 0.14, "largest_move_of_a_host_atom_Å": 0.19, "the_cell's_moment_μB": 2, "moment_on_the_guest_μB": 1.14, "highest_filled_orbital": {"eV": 0.43, "percent_on_the_guest": 26}, "lowest_empty_orbital": {"eV": 1.21, "percent_on_the_guest": 76}}}}, "HSE06": {"moments_and_shares": "Hirshfeld's and Voronoi's, in our DFT code", "nearest_atoms_of_the_replaced_atom_Å": {"As": [2.46, 2.46, 2.46], "Sb": [2.58]}, "by_charge": {"0": {"nearest_atoms_Å": {"As": [2.38, 2.38, 2.39], "Sb": [2.56]}, "guest_off_its_site_Å": 0.2, "largest_move_of_a_host_atom_Å": 0.2, "the_cell's_moment_μB": 1, "moment_on_the_guest_μB": 1.21, "highest_filled_orbital": {"eV": -0.01, "percent_on_the_guest": 5}, "lowest_empty_orbital": {"eV": 0.68, "percent_on_the_guest": 12}}, "-1": {"nearest_atoms_Å": {"As": [2.41, 2.41, 2.41], "Sb": [2.54]}, "guest_off_its_site_Å": 0.16, "largest_move_of_a_host_atom_Å": 0.18, "the_cell's_moment_μB": 2, "moment_on_the_guest_μB": 1.43, "highest_filled_orbital": {"eV": 0.26, "percent_on_the_guest": 10}, "lowest_empty_orbital": {"eV": 1.93, "percent_on_the_guest": 43}}}}, "DD-RSH-CAM": {"moments_and_shares": "Hirshfeld's and Voronoi's, in our DFT code", "nearest_atoms_of_the_replaced_atom_Å": {"As": [2.46, 2.46, 2.46], "Sb": [2.58]}, "by_charge": {"0": {"nearest_atoms_Å": {"As": [2.45, 2.46, 2.46], "Sb": [2.7]}, "guest_off_its_site_Å": 0.18, "largest_move_of_a_host_atom_Å": 0.12, "the_cell's_moment_μB": 1, "moment_on_the_guest_μB": 1.77, "highest_filled_orbital": {"eV": -0.08, "percent_on_the_guest": 3}, "lowest_empty_orbital": {"eV": 0.71, "percent_on_the_guest": 8}}, "-1": {"nearest_atoms_Å": {"As": [2.47, 2.47, 2.47], "Sb": [2.6]}, "guest_off_its_site_Å": 0.13, "largest_move_of_a_host_atom_Å": 0.11, "the_cell's_moment_μB": 2, "moment_on_the_guest_μB": 1.85, "highest_filled_orbital": {"eV": 0.15, "percent_on_the_guest": 8}, "lowest_empty_orbital": {"percent_on_the_guest": 3}}}}}, "structure": {"host": {"relaxed_in": "r²SCAN", "relaxed_by": "our DFT code", "cell": {"a": 11.485}, "sites": [["Al", "16e", 0.13, 0.13, 0.13], ["Al", "16e", 0.6246, 0.6246, 0.6246], ["Sb", "4a", 0, 0, 0], ["As", "4b", 0.5, 0.5, 0.5], ["As", "24g", 0.5005, 0.25, 0.25]], "starting_structure": "an ordered model of a disordered alloy, made by putting other elements into a structure from the Materials Project or the Crystallography Open Database and relaxing it with the learned potential PET-OMat"}, "defect_in_r²SCAN": {"supercell_vectors_Å": [[0.0, 11.485, 0.0], [-11.485, 0.0, 0.0], [0.0, 0.0, 11.485]], "the_16_nearest_atoms_from_the_guest_by_charge_Å": {"+1, not settled": [["As", 1.18, 1.21, -1.57], ["As", 1.08, -1.59, 1.31], ["As", -1.59, 1.1, 1.3], ["Sb", -1.46, -1.45, -1.37], ["Al", 2.59, 2.61, -0.09], ["Al", 2.57, -0.1, 2.67], ["Al", -0.11, 2.58, 2.67], ["Al", 2.64, -3.02, -0.12], ["Al", 2.69, -0.16, -2.99], ["Al", -3.03, 2.65, -0.12], ["Al", -0.17, 2.71, -2.99], ["Al", -0.23, -3.07, 2.81], ["Al", -3.08, -0.22, 2.8], ["Al", -0.08, -3.06, -3.01], ["Al", -3.08, -0.07, -3.01], ["Al", -3.07, -3.06, 0.0]], "0, not settled": [["As", 1.21, 1.21, -1.59], ["As", 1.13, -1.61, 1.27], ["As", -1.61, 1.13, 1.27], ["Sb", -1.47, -1.47, -1.4], ["Al", 2.61, 2.61, -0.1], ["Al", 2.59, -0.13, 2.66], ["Al", -0.13, 2.59, 2.66], ["Al", 2.71, -0.15, -2.99], ["Al", -0.15, 2.71, -2.99], ["Al", 2.67, -3.03, -0.1], ["Al", -3.03, 2.67, -0.1], ["Al", -0.18, -3.05, 2.78], ["Al", -3.05, -0.18, 2.78], ["Al", -0.06, -3.05, -2.99], ["Al", -3.05, -0.06, -2.99], ["Al", -3.06, -3.05, -0.01]], "-1": [["As", 1.26, 1.26, -1.55], ["As", 1.18, -1.56, 1.32], ["As", -1.56, 1.18, 1.32], ["Sb", -1.48, -1.48, -1.41], ["Al", 2.63, 2.63, -0.07], ["Al", -0.13, 2.62, 2.71], ["Al", 2.62, -0.13, 2.71], ["Al", 2.71, -0.14, -2.95], ["Al", -0.14, 2.71, -2.95], ["Al", 2.67, -3.0, -0.06], ["Al", -3.0, 2.67, -0.06], ["Al", -0.15, -3.02, 2.79], ["Al", -3.02, -0.15, 2.79], ["Al", -0.11, -3.04, -2.97], ["Al", -3.04, -0.11, -2.97], ["Al", -3.04, -3.04, -0.04]]}}}, "notes": {"on all the methods": ["Charges from +3 to −3 were calculated, in a supercell of 64 atoms whose images lie 11.5 Å apart. There, at one mean-value k-point, away from Γ, VASP relaxed 90 defect structures with PBEsol, and then, with r²SCAN, the best at each charge that the defect held. A relaxation stops, often at its first step in the second functional, once it is predicted to gain under 4 meV more in the first or 8 meV in the second (16 after its first step), and that gain is counted. One that runs out of steps may have up to 50 meV left. The size correction (after Kumagai and Oba) uses a static permittivity of 10.5. Of the structures in PBEsol, 16 began from random distortions on the reported site, at charges of +1, 0, −1 and −2. Where PBEsol left other forms near the best there, the lowest few were relaxed in r²SCAN too. That stage found no clearly lower state that is counted. Each of two sites of Al had its own search through the charges. The numbers here are for the site Al1, on which the defect costs least in r²SCAN, to within 0.05 eV, at a charge of 0.", "The levels on the other site are only for information, and are from r²SCAN's energies in the first supercell, counted from HSE06's valence-band top. On Al2 it costs 0.21 eV more in mid-gap, and has (0/−1) at 0.52 eV.", "Only the nearest neighbours are listed, so longer bonds may be left out.", "An element's sites are numbered in the order in which the structure lists them.", "Every value leaves out spin–orbit coupling, which in r²SCAN narrows the host's gap by 0.13 eV (9%).", "The host was relaxed with its symmetry kept. On a coarser k-mesh that both codes took, VASP's gap with the supercell's PAW files differs from our DFT code's in HSE06 by +0.020 eV (+1.2%), and in DD-RSH-CAM by +0.085 eV (+4.8%). The conduction-band bottom is set by our DFT code's gap, so depths below it from VASP's cells would change by as much against VASP's own.", "DD-RSH-CAM's share of exact exchange comes from the electronic permittivity in r²SCAN, and wasn't made self-consistent. Fitted to the screening in the random-phase approximation on r²SCAN's bands, its inverse range is 1.18 Å⁻¹.", "The search can still miss a lower structure. In 91 settled defects of a random sample, twelve further random starting structures at each charge that they held lowered the least energy at some Fermi level by over 0.1 eV in 11, in r²SCAN's first supercell. The median of those falls was 0.4 eV (17% of the gap), and the largest 1.9 eV. Counting unstable charges too, 27 of 424 states fell by over 0.1 eV. This record's values include no such further random structures.", "To scale any error here, 0.1 eV is 6% of this crystal's gap in HSE06. The tests and other runs of ours that the methods' notes cite mostly used earlier builds of the programs."], "on r²SCAN": ["Aligned by the mean electrostatic potential, HSE06's valence-band top lies 0.25 eV below r²SCAN's, and its conduction-band bottom 0.03 eV above r²SCAN's, whose gap is 1.37 eV with the supercell's settings. Unless it is said below, a deep level stays put while those edges move, so its depth changes by that edge's shift.", "With r²SCAN, VASP also relaxed the states that are stable or nearly so in a larger supercell, of 128 atoms whose images lie 16.2 Å apart, and corrected them likewise. That changed their energies by +0.34 eV at +1, +0.17 eV at 0, +0.09 eV at −1 and +0.07 eV at −2. In that cell they and the perfect crystal were last relaxed with four k-points in place of one, which by itself changed their energies by up to 0.07 eV. The results include those changes, while the structures and the relaxation that follows a capture are the first cell's. Any other charge takes the change of the nearest one that was repeated. Counting from the valence-band top, the first cell alone gave (+1/0) at 0.30 eV; (0/−1) at 0.84 eV. A still larger cell might move (+1/0) and the formation energy by up to as much again, either way.", "Where one more hole or electron leaves the structure and the other spins much as they were, the number of such carriers that are taken to move with their band edge grows by at most one, and beyond the stable charges it doesn't fall. ", "At a charge of −1, with two unpaired electrons and 75% of the atoms' spin on one Ni, it has 3 As at 2.36 Å and 1 Sb at 2.53 Å, where Al had 3 As at 2.46 Å and 1 Sb at 2.59 Å. At a charge of 0, with one unpaired electron and 78% of the atoms' spin on one Ni, it has 3 As at 2.34 Å and 1 Sb at 2.50 Å, where Al had 3 As at 2.46 Å and 1 Sb at 2.59 Å. At a charge of +1, it has 3 As at 2.32 Å and 1 Sb at 2.47 Å, where Al had 3 As at 2.46 Å and 1 Sb at 2.59 Å.", "These energies put the crystal 20 meV per atom above its competing phases of other formulas, which is within the functional's error, so it is taken as level with them, which narrows the chemical potentials' range or fixes them.", "At a charge of 0 the defect can capture an electron from the conduction-band bottom, which frees 0.90 eV. The atoms then move, by 1.5 amu^½ Å in mass-weighted distance, and give 0.15 eV to phonons, so the emission peaks at 0.75 eV. Of that relaxation, 0.02 eV is the correction for the cell's size, mostly for the ions' polarisation beyond it. The motion and its forces are only those within the cell. By the forces that set off that motion, the phonons' mean energy is 36 meV, and so the Huang–Rhys factor is 4.1. That makes the band 0.17 eV wide at half its height in the cold, and 0.22 eV at 300 K. The two states' parabolas cross 0.97 eV up, which is the classical barrier to capture without light. Any error in HSE06's gap passes into these energies. Stiff modes rule the phonons' mean energy, so the Huang–Rhys factor is a lower bound. This isn't the light of a transition within Ni's own d or f shells, which wasn't calculated. In our tests of an earlier version of this method in GaN, emission peaks were 0.15 to 0.9 eV too low, or 4 to 26% of its gap.", "Where Ni has a partly filled d or f shell, its levels are less sure, since r²SCAN misplaces such a shell. The spin isn't settled, since in the first supercell, with two unpaired electrons the charge of +1 lies only about 0.01 eV higher than with none; and with three unpaired electrons the charge of 0 lies only about 0.14 eV higher than with one.", "With the Fermi level at the valence-band top, the formation energy is 3.26 eV at a charge of +3 and 7.51 eV at −3. By these runs those charges are never stable, and in a larger cell the defect may not keep them.", "At a charge of +2, where it isn't stable, the last carriers may be the band's own, which only so small a cell holds near the defect. The level (+1/0) lies inside r²SCAN's own valence band, and would leave the gap if it moved with that edge to HSE06's.", "The chemical potentials rest on energies at 0 K in r²SCAN, by our DFT code, of the elements, the host and any competing phases, each relaxed within its symmetry and searched for lower magnetic states in small cells. Those phases were picked from lists of known and predicted crystals by earlier calculations and learned potentials' estimates, so one may have been missed. Unmeasured cells that seem to be only the host with a little of the guest weren't counted."], "on HSE06": ["Our DFT code then relaxed the perfect cell and nine of the defect's structures in HSE06, on the same lattice. The perfect cell's atoms moved by up to 0.01 Å, which gained 0.00 eV, and the defect's structures were given the same moves beforehand. The valence-band top and the gap of 1.66 eV are HSE06's by our DFT code for the crystal's own cell, whose atoms were relaxed likewise, but on a k-mesh and with its symmetry kept. That widened the gap by 0.01 eV.", "At each structure's end our DFT code searched for a lower electronic state, with the net spin free. The atoms were held in that search, so it can miss a state that is lower only once they have moved. At a charge of +3 it found a state 0.28 eV lower, with a net moment of 2.0 μB, which isn't counted, since a carrier is in a band or a wide orbital there, which gains too much by exchange with itself in so small a cell. At a charge of +1 the state that counts is that search's, with opposed moments and no net spin, and lies 0.23 eV below the state with no net spin from which the search began, which is part of its gain on relaxing. At a charge of −3 it found a state 0.27 eV lower, with a net moment of 0.0 μB, which isn't counted, since a carrier is in a band or a wide orbital there, which gains too much by exchange with itself in so small a cell.", "With r²SCAN, VASP also relaxed the states that are stable or nearly so in a larger supercell, of 128 atoms whose images lie 16.2 Å apart, and corrected them likewise. That changed their energies by +0.34 eV at +1, +0.17 eV at 0, +0.09 eV at −1 and +0.07 eV at −2. In that cell they and the perfect crystal were last relaxed with four k-points in place of one, which by itself changed their energies by up to 0.07 eV. HSE06 wasn't run in that cell, and its energies at those charges are given the same changes. A still larger cell might move a level by up to as much again, either way. Any other charge takes the change of the nearest one that was repeated.", "As the Fermi level rises through the gap, the defect's charge goes from 0 to −1. (0/−1) lies 0.49 eV above the valence-band top and 1.17 eV below the conduction-band bottom. No positive state was found to be stable in the gap (though the crossing (+1/0) lies only 0.14 eV inside the valence band).", "Counting from the valence-band top, the study from r²SCAN's energies, in HSE06's gap of 1.65 eV on r²SCAN's structure, has (+1/0) at 0.14 eV; (0/−1) at 0.75 eV.", "At a charge of −1, with two unpaired electrons and 71% of the atoms' spin on one Ni, it has 3 As at 2.41 Å and 1 Sb at 2.54 Å, where Al had 3 As at 2.46 Å and 1 Sb at 2.58 Å. At a charge of 0, with one unpaired electron and 75% of the atoms' spin on one Ni, it has 3 As at 2.39 Å and 1 Sb at 2.56 Å, where Al had 3 As at 2.46 Å and 1 Sb at 2.58 Å.", "The defect's own relaxation in HSE06 gained 0.02 eV at +3, 0.06 eV at +2, 0.25 eV at +1, 0.06 eV at 0, 0.04 eV at −1, 0.04 eV at −2 and 0.01 eV at −3.", "At a charge of 0 the defect can capture an electron from the conduction-band bottom, which frees 1.17 eV. The atoms then move, by 1.6 amu^½ Å in mass-weighted distance, and give 0.15 eV to phonons, so the emission peaks at 1.03 eV. Of that relaxation, 0.03 eV is the correction for the cell's size, mostly for the ions' polarisation beyond it. The motion and its forces are only those within the cell. By the forces that set off that motion, the phonons' mean energy is 35 meV, and so the Huang–Rhys factor is 4.2. That makes the band 0.17 eV wide at half its height in the cold, and 0.22 eV at 300 K. The two states' parabolas cross 1.8 eV up, which is the classical barrier to capture without light. Any error in HSE06's gap passes into these energies. Stiff modes rule the phonons' mean energy, so the Huang–Rhys factor is a lower bound. This isn't the light of a transition within Ni's own d or f shells, which wasn't calculated. This hybrid's light, as it's calculated here, wasn't checked against measurement.", "Where Ni has a partly filled d or f shell, its levels are less sure, since its starting structures and spins come from semilocal functionals, and a hybrid too can misplace such a shell."], "on DD-RSH-CAM": ["Our DFT code then relaxed the perfect cell and ten of the defect's structures in DD-RSH-CAM, on the same lattice. The perfect cell's atoms moved by up to 0.01 Å, which gained 0.00 eV, and the defect's structures were given the same moves beforehand. The valence-band top and the gap of 1.78 eV are DD-RSH-CAM's by our DFT code for the crystal's own cell, whose atoms were relaxed likewise, but on a k-mesh and with its symmetry kept. That hardly changed the gap. DD-RSH-CAM's share of exact exchange falls from 100% at short range to 12% at long range, which is the inverse of the crystal's electronic permittivity, and is half way between at 0.4 Å.", "At each structure's end our DFT code searched for a lower electronic state, with the net spin free. The atoms were held in that search, so it can miss a state that is lower only once they have moved. At a charge of +1 the state that counts is that search's, with opposed moments and no net spin, and lies 2.01 eV below the state with no net spin from which the search began, which is part of its gain on relaxing. At a charge of −2 it found a state 0.17 eV lower, with a net moment of 1.0 μB, which isn't counted, since a carrier is in a band or a wide orbital there, which gains too much by exchange with itself in so small a cell. At a charge of −3 it found a state 1.73 eV lower, with a net moment of 2.0 μB, which isn't counted, since a carrier is in a band or a wide orbital there, which gains too much by exchange with itself in so small a cell.", "At a charge of 0 the defect was also relaxed from the structure and spin that it has in HSE06, which gave no clearly lower state that it holds tightly.", "With r²SCAN, VASP also relaxed the states that are stable or nearly so in a larger supercell, of 128 atoms whose images lie 16.2 Å apart, and corrected them likewise. That changed their energies by +0.34 eV at +1, +0.17 eV at 0, +0.09 eV at −1 and +0.07 eV at −2. In that cell they and the perfect crystal were last relaxed with four k-points in place of one, which by itself changed their energies by up to 0.07 eV. DD-RSH-CAM wasn't run in that cell, and its energies at those charges are given the same changes. A still larger cell might move a level by up to as much again, either way. Any other charge takes the change of the nearest one that was repeated.", "As the Fermi level rises through the gap, the defect's charge goes from 0 to −1. (0/−1) lies 0.47 eV above the valence-band top and 1.32 eV below the conduction-band bottom. No positive state was found to be stable in the gap (though the crossing (+1/0) lies only 0.10 eV inside the valence band).", "Counting from the valence-band top, the study from r²SCAN's energies, in HSE06's gap of 1.7 eV, has (+1/0) at 0.14 eV; (0/−1) at 0.75 eV. That puts (+1/0) 1.52 eV and (0/−1) 0.90 eV below HSE06's conduction-band bottom.", "At a charge of −1, with two unpaired electrons and 92% of the atoms' spin on one Ni, it has 3 As at 2.47 Å and 1 Sb at 2.60 Å, where Al had 3 As at 2.46 Å and 1 Sb at 2.58 Å. At a charge of 0, with one unpaired electron and 69% of the atoms' spin on one Ni, it has 3 As at 2.46 Å and 1 Sb at 2.70 Å, where Al had 3 As at 2.46 Å and 1 Sb at 2.58 Å.", "In DD-RSH-CAM some of the charge is in a band at a charge of +3 and +2, so those are left out.", "The defect's own relaxation in DD-RSH-CAM gained 2.18 eV at +1, 0.35 eV at 0, 0.22 eV at −1, 0.12 eV at −2 and 0.28 eV at −3. At a charge of 0 a carrier has a wide orbital, which in so small a cell gains up to 0.19 eV too much by exchange with itself, so it may be bound that much less.", "The following capture's numbers are only for information, and aren't settled, since a carrier has a wide orbital, which so small a cell confines. At a charge of 0 the defect can capture an electron from the conduction-band bottom, which frees 1.32 eV. The atoms then move, by 1.4 amu^½ Å in mass-weighted distance, and give 0.15 eV to phonons, so the emission peaks at 1.17 eV. Of that relaxation, 0.02 eV is the correction for the cell's size, mostly for the ions' polarisation beyond it. The motion and its forces are only those within the cell. By the forces that set off that motion, the phonons' mean energy is 34 meV, and so the Huang–Rhys factor is 4.4. That makes the band 0.17 eV wide at half its height in the cold, and 0.22 eV at 300 K. The two states' parabolas cross 2.3 eV up, which is the classical barrier to capture without light. Any error in DD-RSH-CAM's gap passes into these energies.", "Where Ni has a partly filled d or f shell, its levels are less sure, since its starting structures and spins come from semilocal functionals, and a hybrid too can misplace such a shell."]}, "run_times": ["HSE06 single point, with a search for lower states, in our DFT code, 2 runs (64 atoms): 387 to 1,494 s each on 8 vCPUs (Intel Xeon).", "HSE06 relaxation, with a search for lower states, in our DFT code, 10 runs (64 atoms): 137 to 2,242 s each on 8 vCPUs (AMD EPYC, Intel Xeon).", "HSE06 band edges of the host in our DFT code, 2 runs (16 atoms): 43 s each on 16 vCPUs (Intel Xeon).", "HSE06 relaxation of the host's own cell in our DFT code (16 atoms): 30 s on 8 vCPUs (AMD EPYC).", "DD-RSH-CAM single point, with a search for lower states, in our DFT code, 2 runs (64 atoms): 509 to 1,973 s each on 8 vCPUs (Intel Xeon).", "DD-RSH-CAM relaxation, with a search for lower states, in our DFT code, 11 runs (64 atoms): 352 to 15,132 s each on 8 vCPUs (AMD EPYC, Intel Xeon).", "DD-RSH-CAM band edges of the host in our DFT code (16 atoms): 89 s on 16 vCPUs (Intel Xeon).", "DD-RSH-CAM relaxation of the host's own cell in our DFT code (16 atoms): 45 s on 8 vCPUs (AMD EPYC).", "HSE06 single point of a reference in our DFT code, 2 runs (1 atoms): 7 to 94 s each on 8 vCPUs (AMD EPYC).", "r²SCAN single point, with a search for lower states, in our DFT code, 4 runs (64 atoms): 79 to 889 s each on 8 vCPUs (Intel Xeon).", "r²SCAN single point of a reference in our DFT code, 2 runs (1 atoms): 4 s each on 8 vCPUs (AMD EPYC).", "G₀W₀ of the host in our DFT code (16 atoms): 86 s on 16 vCPUs (Intel Xeon).", "G₀W₀ of a doped supercell in our DFT code (64 atoms): 360 s on 16 vCPUs (Intel Xeon)."]}